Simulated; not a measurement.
{"formula": "FeSi2", "space_group": "Cmce", "property": "dielectric response", "method": {"name": "r²SCAN perturbation theory, at 0 K", "program": "dft", "known_error": "In our tests against measurements, in r²SCAN, electronic permittivities over 5, in transition metals' compounds, were typically 16% too high (12 crystals), and static ones from 20 to 40 were 16% off (20, mostly measured at room temperature)."}, "notes": ["In our tests on crystals that have gaps under 1.5 eV and no Pb or Bi, the electronic permittivity was up to 40% off.", "The indices and the reflectance, at normal incidence, hold well below the gap and above the vibrations, and the polarisability is by Clausius and Mossotti's relation. A single permittivity is a mean over directions, and the single index and the reflectance follow from the mean electronic permittivity. The principal indices are listed lowest first, and the birefringence is their spread.", "Tensors have x along a and y in the plane of a and b, and a Born tensor is that of the atom at its site's listed position, with a row for each direction of the field. An element's sites are numbered in the structure's order.", "The listed frequencies are harmonic, at Γ and transverse, with each degenerate set given once. Stability away from Γ wasn't calculated.", "The remaining notes are on the crystal's structure and ground state.", "In an intermetallic compound, boride, carbide or silicide of a transition metal, the gap in r²SCAN can be too wide as well as too narrow."], "structure": {"cell": {"a": 9.814, "b": 7.704, "c": 7.755}, "sites": [["Fe", "8d", 0.2168, 0, 0], ["Fe", "8f", 0, 0.1932, 0.1878], ["Si", "16g", 0.1267, 0.0444, 0.727], ["Si", "16g", 0.1282, 0.2265, 0.4506]], "relaxed_in": "r²SCAN", "starting_structure": "a measured one from the Crystallography Open Database"}, "values": {"static_permittivity": 39.2, "electronic_permittivity": 21.0, "ionic_permittivity": 18.2, "refractive_index": 4.58, "principal_refractive_indices": [4.509, 4.61, 4.631], "birefringence": 0.122, "reflectance_below_the_gap": 0.412, "electronic_polarisability_Å3_per_formula_unit": 7.61, "static_permittivity_tensor": [[38.4, 0, 0], [0, 39.3, 0], [0, 0, 39.9]], "electronic_permittivity_tensor": [[20.3, 0, 0], [0, 21.4, 0], [0, 0, 21.3]], "born_charges_e": [{"site": "Fe1", "mean": -6.79, "tensor": [[-6.9, 0, 0], [0, -6.68, 0.53], [0, 0.67, -6.79]]}, {"site": "Fe2", "mean": -6.52, "tensor": [[-5.56, 0, 0], [0, -7.09, -0.1], [0, 0.03, -6.92]]}, {"site": "Si1", "mean": 3.28, "tensor": [[3.13, -0.1, 0.16], [0.17, 3.26, -0.34], [-0.3, 0.08, 3.44]]}, {"site": "Si2", "mean": 3.38, "tensor": [[3.1, 0.32, 0.18], [-0.12, 3.63, 0.22], [-0.23, 0.21, 3.41]]}], "infrared_active_frequencies_cm-1": [208, 242, 267, 275, 282, 293, 308, 309, 313, 319, 330, 339, 362, 362, 369, 371, 375, 387, 409, 449, 454, 455, 461, 492, 505], "permittivity_that_each_adds": [0.01, 0.0, 0.06, 0.08, 1.5, 1.12, 0.0, 0.49, 0.62, 1.99, 3.75, 3.99, 0.54, 0.16, 0.18, 1.69, 0.16, 0.16, 0.18, 0.0, 0.92, 0.58, 0.01, 0.0, 0.01], "other_optical_frequencies_cm-1": [191, 192, 197, 208, 213, 219, 221, 246, 250, 258, 263, 264, 266, 271, 294, 303, 304, 312, 327, 332, 337, 345, 354, 358, 361, 364, 372, 390, 393, 394, 396, 406, 409, 409, 425, 431, 435, 436, 445, 469, 472, 474, 475, 526], "highest_polar_longitudinal_frequency_cm-1": 516}, "measured": ["Measured: electronic permittivity 31.4.", "Measured: electronic permittivity 23 (β).", "Measured: refractive index 3.991.", "Measured: refractive index 5.6 (β).", "Measured: static permittivity 31 (β, direct measurement).", "Measured: static permittivity 29.9.", "Measured: static permittivity 29.9 (β)."], "ground_state": {"method": "r²SCAN", "program": "dft", "energy_above_hull_meV_per_atom": 0, "magnetic_order": "none"}, "notes_on_the_results": {"notes": ["Of the 18.2 that the ions add to the mean permittivity, 3.99 comes from the vibration at 339 cm⁻¹ (kinetic energy 52% Fe and 48% Si), 3.75 from that at 330 cm⁻¹ (70% Fe and 30% Si) and 1.99 from that at 319 cm⁻¹ (70% Fe and 30% Si). The lowest vibration that adds 0.1 or more is at 282 cm⁻¹ (67% Si and 33% Fe), and adds 1.50. The polar vibrations' mean frequency, weighted by what each adds and taken over inverse squares, is 334 cm⁻¹.", "The lowest optical vibration's kinetic energy is 60% Fe and 40% Si, and the highest one's 100% Si.", "The structure's symmetry forbids piezoelectricity."]}, "run_times": {"this_property": ["r²SCAN DFPT Γ-point phonons, permittivity and Born charges with their ground state (24 atoms, 72 k-points, 480-point k-mesh for the field's response in a reduced basis): 14 min on 16 vCPUs (AMD EPYC).", "r²SCAN DFPT permittivity and Born charges with their ground state (24 atoms, 300 k-points, 3,840-point k-mesh for the field's response in a reduced basis): 32 min on 32 vCPUs (AMD EPYC).", "Together these used 21 vCPU-hours."]}}